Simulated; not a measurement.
{"formula": "Ca2CuAg3", "space_group": "Fmmm", "property": "plasma frequency and Fermi velocity", "method": {"name": "r²SCAN", "program": "The DFT code and BoltzTraP2 26.3.1", "known_error": "In our tests on 28 metals, its plasma frequencies missed the measured ones by 13% in the median and were mostly too high, most of all in the magnets Fe and FeSn, at 1.7 and 2.6 times the measured."}, "notes": ["BoltzTraP2 interpolated the bands from 6906 irreducible k-points. The sums over the Fermi surface are at 300 K, without spin–orbit coupling. The plasma frequency is Drude's, unscreened. All electrons are taken to have one mean free path λ, which isn't calculated. Correlations that make electrons heavier are left out."], "values": {"plasma_frequency_eV": 5.53, "rms_fermi_velocity_1e5_m_per_s": 8.56, "resistivity_times_mean_free_path_1e-16_ohm_m2": 14.4, "lowest_plasma_frequency_eV": 4.71, "highest_plasma_frequency_eV": 5.93, "resistivity_times_mean_free_path_along_best_axis_1e-16_ohm_m2": 12.5, "resistivity_times_mean_free_path_along_worst_axis_1e-16_ohm_m2": 20.0}, "structure": {"cell": {"a": 7.389, "b": 9.172, "c": 15.864}, "sites": [["Ca", "8f", 0.25, 0.25, 0.25], ["Ca", "8g", 0.2504, 0, 0], ["Cu", "8i", 0, 0, 0.1664], ["Ag", "8i", 0, 0, 0.3281], ["Ag", "16m", 0, 0.2421, 0.086]], "relaxed_in": "r²SCAN", "starting_structure": "a calculated one from the Alexandria database"}, "ground_state": {"method": "r²SCAN", "program": "dft", "energy_above_hull_meV_per_atom": 62, "magnetic_order": "none"}, "notes_on_the_results": {"notes": ["The plasma frequency is 5.93 eV along c, 5.86 along b and 4.71 along a, with a root mean square of 5.53. On their own k-mesh, these sums have 0.36 states per eV and atom at the Fermi level.", "The resistivity times λ is 12.5 × 10⁻¹⁶ Ω m² along c, 12.7 along b and 20.0 along a, with a harmonic mean of 14.4."]}, "run_times": {"this_property": ["r²SCAN single point with band energies, 23 runs (12 atoms, 189 k-points): from 14 s (bands at 60 k-points) to 92 s (bands at 768 k-points) on 16 vCPUs, summing to 17 min.", "BoltzTraP2, band interpolation and Boltzmann transport, 5 runs (12 atoms, 6 bands): from 6 s (60 irreducible k-points) to 34 s (2,526 irreducible k-points) on 4 vCPUs (Intel Xeon), summing to 66 s.", "BoltzTraP2, band interpolation and Boltzmann transport (12 atoms, 6 bands, 6,906 irreducible k-points): 2.8 min on 32 vCPUs (AMD EPYC).", "Together these used 6.1 vCPU-hours."]}}